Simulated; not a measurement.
{"formula": "V3Co3Ga2", "space_group": "Pn-3m", "property": "electric field gradients and quadrupole couplings", "method": {"name": "r²SCAN", "program": "dft", "known_error": "In our tests on 74 crystals, none a known magnet or with a U, 83 quadrupole couplings lay typically 10% from the measured ones, but small ones can be far off, and in four salts with nearly degenerate d orbitals Fe's Mössbauer splittings were mostly 1.6 to 3 times too large."}, "notes": ["The gradients are for atoms at rest. Vzz is the tensor's principal value of largest size. A coupling is the size of eQVzz/h, for the isotope's tabulated quadrupole moment Q (Stone, IAEA, INDC(NDS)-0833, 2021). A site's number counts its element's sites in the structure's order.", "The gradients are those of the magnetic state, whose order, uneven filling of the orbitals or slight distortion can give a site a gradient or an asymmetry that the structure's symmetry forbids. Where it makes a site's atoms differ, the largest is given. An NQR line leaves out the hyperfine field of that order, which would split it.", "The remaining notes are on the crystal's structure and ground state.", "r²SCAN puts the magnetic metals Cr, Fe and Co too low in energy beside many of their compounds, so one that has been made can seem unstable, most of all where that element is among its competing phases.", "r²SCAN can give a metal moments that are too large, or that the real one lacks, and can choose the wrong order."], "values": {"sites": {"V1": {"Vzz_1e21_V_per_m2": 0.0}, "V2": {"Vzz_1e21_V_per_m2": -0.02}, "Co": {"Vzz_1e21_V_per_m2": -2.7, "asymmetry": 0.0, "isotope": "59Co", "quadrupole_coupling_size_MHz": 27.5, "highest_NQR_line_MHz": 5.88}, "Ga": {"Vzz_1e21_V_per_m2": -3.43, "asymmetry": 0.0, "Vzz_axis": "along ⟨111⟩ (towards a neighbouring V)", "isotope": "69Ga", "quadrupole_coupling_size_MHz": 14.2, "highest_NQR_line_MHz": 7.09}}}, "structure": {"origin_choice": 2, "cell": {"a": 5.777}, "sites": [["V", "2a", 0.25, 0.25, 0.25], ["V", "4b", 0, 0, 0], ["Co", "6d", 0.25, 0.75, 0.75], ["Ga", "4c", 0.5, 0.5, 0.5]], "relaxed_in": "r²SCAN", "starting_structure": "a calculated one, made by putting other elements into a structure from the Materials Project or the Crystallography Open Database and relaxing it with the learned potential PET-OMat"}, "ground_state": {"method": "r²SCAN", "program": "dft", "energy_above_hull_meV_per_atom": 51, "magnetic_order": "ferrimagnetic"}, "notes_on_the_results": {"notes": ["Among the atoms of Ga, Vzz lies along 4 different directions.", "By Löwdin's projections, Ga's p orbital along the axis of Vzz holds 0.99 electrons, and the two across it 0.97 each on average. These counts move charge from anions to cations, so they compare only between sites with like neighbours, and to about 0.03 electron. In our tests an imbalance of under 0.2 electron followed the gradient poorly.", "At V2 and Co, a coarser mesh of k-points may change the gradient by up to a quarter, or by 0.04 × 10²¹ V/m² where it is small.", "At V2 the asymmetry comes out as 0.00, and 51V's coupling and highest NQR line as 0.025 and 0.005 MHz. Only Vzz is given as a value, and it shows only that the gradient is near zero, since in a metal so small a one may be mostly the k-mesh's noise."]}, "run_times": {"this_property": ["r²SCAN single point with electric field gradients, 2 runs (16 atoms, spin-polarised): 26 s (500 k-points) and 47 s (11×11×11 k-mesh) on 16 vCPUs (AMD EPYC).", "r²SCAN single point (16 atoms, 432 k-points, spin-polarised): 95 s on 4 vCPUs (AMD EPYC).", "Together these used 26 vCPU-minutes."]}}